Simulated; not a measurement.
{"formula": "Ba6Mn5O15", "space_group": "R32", "property": "electronic permittivity and Born charges", "method": {"name": "HSE06 perturbation theory, with the ions held, on the structure from r²SCAN+U (U = 1.7 eV on Mn), in its magnetic order", "program": "dft", "known_error": "In our tests of HSE06 on 15 magnetic insulators, beside four in which it gave no value or didn't finish, the electronic permittivity was typically 6% from the measured one, and no crystal's mean error was much over 10%, except in two compounds of Eu, whose values were 20 and 51% too high."}, "notes": ["The indices and the reflectance, at normal incidence, hold well below the gap and above the vibrations, and the polarisability is by Clausius and Mossotti's relation. A single permittivity is a mean over directions, and the single index and the reflectance follow from the mean electronic permittivity. The principal indices are listed lowest first, and the birefringence is their spread.", "Tensors have x along a and y in the plane of a and b, and a Born tensor is that of the atom at its site's listed position, with a row for each direction of the field. An element's sites are numbered in the structure's order.", "The structure's stability wasn't tested in HSE06.", "The remaining notes are on the crystal's structure and ground state.", "In our tests on oxides, the gap in r²SCAN with a U missed measured ones by 0.5 eV on average, and was about as often too wide as too narrow.", "r²SCAN+U can choose the wrong magnetic order, or give one to a crystal that really has none."], "structure": {"cell": {"a": 10.062, "c": 12.893}, "sites": [["Ba", "9d", 0.6467, 0, 0], ["Ba", "9e", 0.3325, 0, 0.5], ["Mn", "3a", 0, 0, 0], ["Mn", "6c", 0, 0, 0.2069], ["Mn", "6c", 0, 0, 0.4041], ["O", "9e", 0.8548, 0, 0.5], ["O", "18f", 0.007, 0.8532, 0.1257], ["O", "18f", 0.0072, 0.1516, 0.6861]], "relaxed_in": "r²SCAN+U (U = 1.7 eV on Mn)", "starting_structure": "a guess, made by putting other elements into another crystal's structure, and relaxing or resizing it with learned potentials"}, "values": {"electronic_permittivity": 4.44, "refractive_index": 2.11, "principal_refractive_indices": [2.009, 2.009, 2.287], "birefringence": 0.278, "reflectance_below_the_gap": 0.127, "electronic_polarisability_Å3_per_formula_unit": 48.0, "electronic_permittivity_tensor": [[4.04, 0, 0], [0, 4.04, 0], [0, 0, 5.23]], "born_charges_e": [{"site": "Ba1", "mean": 2.97, "tensor": [[3.02, 0, 0], [0, 3.14, -0.15], [0, -0.22, 2.76]]}, {"site": "Ba2", "mean": 2.92, "tensor": [[3.12, 0, 0], [0, 3.24, 0.53], [0, 0.58, 2.39]]}, {"site": "Mn1", "mean": 2.05, "tensor": [[1.16, 0, 0], [0, 1.16, 0], [0, 0, 3.82]]}, {"site": "Mn2", "mean": 3.57, "tensor": [[2.74, 0.01, 0], [-0.01, 2.74, 0], [0, 0, 5.22]]}, {"site": "Mn3", "mean": 3.62, "tensor": [[2.38, 0.05, 0], [-0.05, 2.38, 0], [0, 0, 6.11]]}, {"site": "O1", "mean": -2.25, "tensor": [[-2.47, 0, 0], [0, -1.25, -0.01], [0, -0.06, -3.03]]}, {"site": "O2", "mean": -2.2, "tensor": [[-1.8, 0.57, 0.37], [0.57, -2.3, -0.64], [0.47, -0.81, -2.49]]}, {"site": "O3", "mean": -2.36, "tensor": [[-1.76, 0.59, 0.09], [0.51, -2.34, -0.17], [0.18, -0.33, -2.98]]}]}, "ground_state": {"method": "r²SCAN+U", "program": "dft", "energy_above_hull_meV_per_atom": 1, "magnetic_order": "antiferromagnetic"}, "run_times": {"this_property": ["HSE06 single point (52 atoms, 9 k-points, spin-polarised): 1.9 min on 16 vCPUs (Intel Xeon).", "HSE06 DFPT permittivity and Born charges with their ground state (52 atoms, 9 k-points, spin-polarised): 97 min on 32 vCPUs (Intel Xeon).", "Together these used 52 vCPU-hours."]}}